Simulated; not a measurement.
{"film": "amorphous SiOCN with 11% H", "guest": "Ir", "method": "Plane-wave PAW DFT in our DFT code, at Γ, in fixed periodic cells with one added atom of the guest. Many starts were proposed by a learned potential, and r²SCAN found every structure here, with a cutoff of 330 eV, coarse grids and a held total spin. Energies are single points at those structures, with a free spin and the program's search for lower electronic states, in r²SCAN, r²SCAN+rVV10 and PBEsol at 570 eV, and in HSE06 and DD-PBE0 at 510 eV. (The cutoffs are smooth, and the program's warnings quote their upper ends, 10% higher.) Another method may prefer another site, spin or path than r²SCAN's. DD-PBE0 is PBE0 with 1/ε∞ of exact exchange, here 0.36. A full shell with a wide gap was tested for a magnetic state only in r²SCAN. There is no spin–orbit coupling, and no thermal or zero-point term. A cell's highest filled and lowest empty Kohn–Sham levels are given where they lie at the guest, shifted for its images, which can put them outside the gap.", "cells": "The film is modelled by 5 periodic cells, with no surface, which were chosen from 12 for a low energy and a wide gap. Each was built from chosen groups, with no dangling bond, by Wooten, Winer and Weaire's bond switching on our own rough springs, at a chosen 2.25 g/cm³, so its chemistry is assumed, and a deposited film has more defects. The learned potential PET-MAD-S 1.6 then relaxed each, with or without a brief anneal, and kept whichever of 40 or more local disturbances lowered it, and r²SCAN+rVV10 relaxed it to zero stress. This record uses 3 of them.", "check_against_measurements": "We found no measured energy of solution or charge level to check these against. Ten ions' bonds in silica, two silicate glasses and As₂Se₃ were a mean of 3.7% from those in X-ray absorption, and mostly too long, which missed our mark of 3%. The measured ions have compensating charges nearby, which these lack, and six are in a glass of another composition.", "known_errors": "Cells scatter by a median 0.14 eV, and in 10 trials another seed's first search moved the stablest energy by a mean of 0.15 eV (each about 6% of a typical one), and at worst by 0.65 eV. In cells four times as large, 9 energies at charge +1 moved by a mean of 0.02 eV (about 1%), 16 at +2 by 0.10 eV (2%), and 10 at higher charges by 0.25 eV (5%), and at worst by 0.53 eV. About a tenth of charged sites have a potential that is centred away from the guest, and can be further off. VASP's r²SCAN, at the same structures, differed from 21 energies of solution by a mean of 0.04 eV (1.5%). A search twice as hard found a site over 0.1 eV lower for 16 of 81 charges, and ended that much higher for 3. Real films have rarer and deeper sites, and other defects, than a few small cells do, and their density may differ.", "film_alone": {"atoms_in_a_cell": {"Si": 40, "O": 40, "N": 18, "C": 10, "H": 14}, "density_g_per_cm3": 2.35, "r²SCAN_permittivity_at_Γ_as_a_median_of_three_cells": {"static": 4.79, "optical": 2.75}, "gap_at_Γ_eV": {"r²SCAN": 4.75, "r²SCAN+rVV10": 4.66, "PBEsol": 4.15, "HSE06": 5.63, "DD-PBE0": 7.36}}, "definitions": "An energy of solution is that of moving one atom from its own crystal (fcc Ir, relaxed in each semilocal method on a dense mesh), or from the vacuum, to the lowest site found in a cell. Any electrons go to or from the middle of that method's gap. A real contact sets another Fermi level, and each eV higher adds the charge × 1 eV, so a negative energy needn't mean that the metal dissolves. A charge is the whole cell's, and needn't be the guest's oxidation state. Its images are corrected by Kumagai and Oba's scheme. Charges from −1 to +3 were tried. A learned potential relaxed over 100 starts in a cell, in its voids and its bonds, and at each charge r²SCAN relaxed the lowest few and some others. The guest replaces no atom, so a slow reaction with the film could end lower. A charge has values only if r²SCAN leaves no loose electron, hole or spin in the film in at least half of the cells, though the film's own bonds may take up or give a pair of electrons. A level under 0 or over the gap lies in a band. Two of the film's atoms count as bonded up to 0.33 Å over their covalent radii's sum, unless both are Si, Ge, B or P and they share two or more N, O or C neighbours. A bond is listed as broken or made only if their distance also changes by over 0.5 Å, and a metal's contacts with metals, Si or Ge aren't listed.", "stablest_charge_at_mid-gap": {"r²SCAN": "0", "r²SCAN+rVV10": "0", "PBEsol": "0", "HSE06": "0", "DD-PBE0": "0"}, "its_mean_energy_of_solution_eV": {"from_its_crystal": {"r²SCAN": 2.64, "r²SCAN+rVV10": 2.71, "PBEsol": 3.04}, "from_the_free_atom": {"r²SCAN": -4.47, "r²SCAN+rVV10": -4.87, "PBEsol": -5.34, "HSE06": -3.85, "DD-PBE0": -3.64}}, "references'_moments_μB": {"the_free_atom": 3.0}, "mean_charge_levels_over_the_valence_edge_eV": {"r²SCAN": {"+3/+2": -0.66, "+2/+1": -0.28, "+1/0": 1.29, "0/−1": 2.56}, "r²SCAN+rVV10": {"+3/+2": -0.65, "+2/+1": -0.25, "+1/0": 1.29, "0/−1": 2.55}, "PBEsol": {"+3/+2": -0.73, "+2/+1": -0.27, "+1/0": 1.17, "0/−1": 2.13}, "HSE06": {"+3/+2": -0.09, "+2/+1": 0.45, "+1/0": 1.9, "0/−1": 3.21}, "DD-PBE0": {"+3/+2": 0.76, "+2/+1": 1.42, "+1/0": 2.78, "0/−1": 4.28}}, "methods_agree_on": {"the_stablest_charge": true, "the_sign_from_its_crystal": true, "the_sign_from_the_free_atom": true}, "by_charge": {"−1": {"mean_from_its_crystal_eV": {"r²SCAN": 2.82, "r²SCAN+rVV10": 2.93, "PBEsol": 3.09}, "mean_from_the_free_atom_eV": {"r²SCAN": -4.28, "r²SCAN+rVV10": -4.65, "PBEsol": -5.28, "HSE06": -3.46, "DD-PBE0": -3.05}, "r²SCAN_lowest_sites": {"cell 1": {"from_its_crystal_eV": 3.39, "charge_correction_in_that_eV": 0.39, "film's_bonds_changed": {"broken": {"Si–C": 1}}, "neighbours_Å": "C 2.02, O 2.14, Si 2.17", "guest's_Bader_charge_e": -0.99, "cell's_moment_μB": 0, "highest_filled_level": {"over_the_film's_valence_edge_eV": 2.94, "share_on_the_guest": 0.71}, "atoms_within_3.6_Å_of_the_guest_xyz": "C -1.25 -0.99 -1.24; O 1.45 1.56 0.15; Si -0.40 -1.55 1.46; Si 0.17 -0.94 -2.38; H -2.11 -0.37 -1.48; Si 2.06 1.04 -1.40; O 0.89 0.62 -2.48; H -1.64 1.90 1.07; H -1.59 -2.01 -1.06; O -1.52 -1.11 2.55; O 1.30 -2.11 -2.12; N 1.06 -1.96 2.43; O -1.01 -3.08 1.05; O 3.15 -0.14 1.40; Si 2.56 -1.66 1.68; Si 1.78 2.69 1.35; O 2.57 -2.45 0.27; Si 2.66 -2.03 -1.29"}, "cell 2": {"from_its_crystal_eV": 2.62, "charge_correction_in_that_eV": 0.34, "film's_bonds_changed": {"broken": {"Si–C": 2, "Si–O": 1}, "made": {"Si–C": 1, "Si–O": 1}}, "neighbours_Å": "C 2.11, Si 2.20, Si 2.22, N 2.35, O 2.43", "guest's_Bader_charge_e": -1.04, "cell's_moment_μB": 0, "highest_filled_level": {"over_the_film's_valence_edge_eV": 1.52, "share_on_the_guest": 0.75}, "lowest_empty_level": {"over_the_film's_valence_edge_eV": 4.71, "share_on_the_guest": 0.36}, "atoms_within_3.6_Å_of_the_guest_xyz": "C 1.81 0.66 0.85; Si -0.87 -1.95 0.53; Si 1.07 -1.26 -1.48; N -2.20 -0.82 -0.13; O 0.01 2.43 0.15; H 2.20 -0.04 1.60; H 2.61 0.88 0.13; Si 0.98 2.18 1.47; O 1.92 -2.47 -0.68; O 0.02 1.80 2.72; Si -3.20 0.40 0.63; O -1.20 -2.27 2.07; N 2.25 -0.36 -2.42; O -0.74 2.43 -2.20; O -2.63 0.67 2.11; N -2.02 -0.03 -2.79; Si -2.92 -1.02 -1.70; C -0.09 -2.26 -2.77"}, "cell 3": {"from_its_crystal_eV": 2.46, "charge_correction_in_that_eV": 0.34, "film's_bonds_changed": {"broken": {"Si–C": 1, "N–H": 1}}, "neighbours_Å": "H 1.53, C 2.01, O 2.21, Si 2.21", "guest's_Bader_charge_e": -0.41, "cell's_moment_μB": 0, "highest_filled_level": {"over_the_film's_valence_edge_eV": 1.83, "share_on_the_guest": 0.67}, "lowest_empty_level": {"over_the_film's_valence_edge_eV": 4.66, "share_on_the_guest": 0.41}, "atoms_within_3.6_Å_of_the_guest_xyz": "H 0.74 1.32 -0.18; C 0.48 -0.25 1.93; O -1.73 1.31 0.40; Si 1.81 -0.84 -0.94; H -0.09 -1.13 2.27; H 1.54 -0.48 2.10; Si -2.87 0.40 -0.42; N 2.33 0.42 -2.06; Si 0.09 1.21 2.99; O 1.59 -2.18 -1.88; O 3.19 -0.97 -0.02; O -3.27 -0.64 0.82; N -2.87 -0.34 -1.87"}}}, "0": {"mean_from_its_crystal_eV": {"r²SCAN": 2.64, "r²SCAN+rVV10": 2.71, "PBEsol": 3.04}, "mean_from_the_free_atom_eV": {"r²SCAN": -4.47, "r²SCAN+rVV10": -4.87, "PBEsol": -5.34, "HSE06": -3.85, "DD-PBE0": -3.64}, "r²SCAN_lowest_sites": {"cell 1": {"from_its_crystal_eV": 3.25, "film's_bonds_changed": {"broken": {"Si–C": 1}}, "neighbours_Å": "C 1.97, O 2.13, Si 2.20", "guest's_Bader_charge_e": -0.5, "cell's_moment_μB": 1.0, "guest's_Hirshfeld_moment_μB": 0.83, "highest_filled_level": {"over_the_film's_valence_edge_eV": 0.88, "share_on_the_guest": 0.66}, "lowest_empty_level": {"over_the_film's_valence_edge_eV": 2.43, "share_on_the_guest": 0.72}, "atoms_within_3.6_Å_of_the_guest_xyz": "C -1.00 -1.06 -1.32; O 1.60 1.41 0.02; Si -0.24 -1.67 1.42; H -1.82 -0.41 -1.66; H -1.33 -2.08 -1.17; Si 0.41 -1.02 -2.52; O 1.11 0.52 -2.56; Si 2.31 0.99 -1.55; H -2.02 2.05 0.67; O -1.33 -1.23 2.52; N 1.25 -2.03 2.33; O -0.81 -3.15 0.92; O 1.49 -2.18 -2.19; Si 1.95 2.58 1.23; N -1.78 2.70 1.42; O 3.33 -0.23 1.30"}, "cell 2": {"from_its_crystal_eV": 2.49, "film's_bonds_changed": {"broken": {"Si–C": 2}}, "neighbours_Å": "C 2.04, C 2.12, Si 2.21, Si 2.34, Si 2.35, N 2.41", "guest's_Bader_charge_e": -1.0, "cell's_moment_μB": 1.0, "guest's_Hirshfeld_moment_μB": 0.37, "highest_filled_level": {"over_the_film's_valence_edge_eV": 1.05, "share_on_the_guest": 0.34}, "lowest_empty_level": {"over_the_film's_valence_edge_eV": 2.4, "share_on_the_guest": 0.35}, "atoms_within_3.6_Å_of_the_guest_xyz": "C -0.23 1.91 0.67; C -0.94 -1.85 -0.46; Si -0.03 0.70 2.10; Si -0.63 1.87 -1.26; Si 2.17 0.89 -0.17; N -0.97 0.35 -2.18; Si -2.07 -0.85 -1.53; Si 0.57 -2.88 -0.66; O 1.81 -2.08 -1.28; N -3.18 0.00 -0.44; N 3.09 -0.07 0.99; O 1.38 0.66 2.92; C 2.66 0.59 -1.98; Si -1.86 -2.67 0.88; Si 2.43 -0.53 2.52; O 2.58 2.49 -0.03"}, "cell 3": {"from_its_crystal_eV": 2.17, "film's_bonds_changed": {"broken": {"Si–C": 1, "C–H": 1}}, "neighbours_Å": "H 1.54, C 1.88, Si 2.26, O 2.40", "guest's_Bader_charge_e": -0.33, "cell's_moment_μB": 1.0, "guest's_Hirshfeld_moment_μB": 0.33, "highest_filled_level": {"over_the_film's_valence_edge_eV": 1.86, "share_on_the_guest": 0.38}, "lowest_empty_level": {"over_the_film's_valence_edge_eV": 3.32, "share_on_the_guest": 0.34}, "atoms_within_3.6_Å_of_the_guest_xyz": "H 0.52 -1.44 0.20; C 0.81 0.57 1.60; Si 1.89 -0.14 -1.23; O -1.46 1.91 0.05; H 1.71 0.04 1.92; Si -2.66 1.06 -0.71; O 1.70 -1.41 -2.26; O -3.16 0.00 0.41; O 3.26 -0.26 -0.32; Si 0.31 1.95 2.68; N -2.59 0.18 -2.14; N 2.33 1.19 -2.28"}}}, "+1": {"mean_from_its_crystal_eV": {"r²SCAN": 3.72, "r²SCAN+rVV10": 3.75, "PBEsol": 3.94}, "mean_from_the_free_atom_eV": {"r²SCAN": -3.38, "r²SCAN+rVV10": -3.83, "PBEsol": -4.43, "HSE06": -2.94, "DD-PBE0": -2.74}, "r²SCAN_lowest_sites": {"cell 1": {"from_its_crystal_eV": 4.5, "charge_correction_in_that_eV": 0.31, "film's_bonds_changed": {"broken": {"Si–C": 1, "C–H": 1}}, "neighbours_Å": "H 1.53, C 1.85, Si 2.31, O 2.37, N 2.48", "guest's_Bader_charge_e": -0.02, "cell's_moment_μB": 0, "lowest_empty_level": {"over_the_film's_valence_edge_eV": 1.15, "share_on_the_guest": 0.36}, "atoms_within_3.6_Å_of_the_guest_xyz": "H 0.29 -1.44 -0.45; C 1.69 -0.06 0.76; Si 1.13 0.60 -1.92; O -0.58 2.17 0.75; N -2.05 0.67 -1.23; H 2.43 -0.81 0.47; H -2.21 -0.07 -1.92; C 0.34 2.27 -1.90; Si 0.50 3.04 -0.17; Si 2.22 1.44 1.77; O 0.87 -0.53 -3.07; Si -3.31 0.42 0.04; H -1.46 -1.35 2.74; H -0.41 -2.63 2.14; Si -1.52 2.17 -2.16; O -1.77 -2.87 -0.56; O -3.23 -1.11 0.55; O -2.96 1.43 1.27; O 2.71 1.00 -2.05; Si -1.85 2.47 1.77"}, "cell 2": {"from_its_crystal_eV": 3.53, "charge_correction_in_that_eV": 0.3, "film's_bonds_changed": {"broken": {"Si–C": 2}}, "neighbours_Å": "C 1.84, Si 2.24, Si 2.27, N 2.30, O 2.40", "guest's_Bader_charge_e": -0.64, "cell's_moment_μB": 0, "lowest_empty_level": {"over_the_film's_valence_edge_eV": 1.72, "share_on_the_guest": 0.35}, "atoms_within_3.6_Å_of_the_guest_xyz": "C 1.65 0.15 0.81; Si -0.89 -1.95 0.66; Si 1.14 -1.33 -1.45; N -2.18 -0.73 0.14; O -0.01 2.39 0.29; H 1.95 1.10 1.27; H 2.36 -0.66 0.98; N -1.85 0.00 -2.49; O 1.95 -2.46 -0.53; O -0.63 2.43 -2.08; N 2.28 -0.37 -2.32; O -1.15 -2.23 2.22; Si -3.19 0.51 0.89; Si -2.88 -0.96 -1.47; O -0.12 1.68 2.93; Si -0.08 2.88 1.86; C -0.01 -2.27 -2.67; Si -2.09 1.72 -2.29"}, "cell 3": {"from_its_crystal_eV": 3.15, "charge_correction_in_that_eV": 0.31, "film's_bonds_changed": {"broken": {"Si–C": 1, "C–H": 1}}, "neighbours_Å": "H 1.55, C 1.81, O 2.27, Si 2.32", "guest's_Bader_charge_e": -0.04, "cell's_moment_μB": 0, "lowest_empty_level": {"over_the_film's_valence_edge_eV": 1.04, "share_on_the_guest": 0.36}, "atoms_within_3.6_Å_of_the_guest_xyz": "H 0.71 -1.37 0.21; C 0.92 0.68 1.40; O -1.52 1.69 -0.02; Si 1.89 -0.31 -1.31; H 1.98 0.42 1.54; Si -2.77 0.89 -0.76; O 1.57 -1.59 -2.25; O -3.21 -0.19 0.37; O 3.22 -0.43 -0.35; Si 0.26 1.90 2.68; N 2.27 1.02 -2.33; N -2.62 0.00 -2.18"}}}, "+2": {"mean_from_its_crystal_eV": {"r²SCAN": 6.38, "r²SCAN+rVV10": 6.33, "PBEsol": 6.29}, "mean_from_the_free_atom_eV": {"r²SCAN": -0.73, "r²SCAN+rVV10": -1.24, "PBEsol": -2.09, "HSE06": -0.57, "DD-PBE0": -0.48}, "r²SCAN_lowest_sites": {"cell 1": {"from_its_crystal_eV": 7.46, "charge_correction_in_that_eV": 1.2, "film's_bonds_changed": {"broken": {"Si–C": 2}, "made": {"Si–O": 1}}, "neighbours_Å": "C 2.03, C 2.04, Si 2.21, N 2.36, O 2.39", "guest's_Bader_charge_e": -0.01, "cell's_moment_μB": 1.0, "guest's_Hirshfeld_moment_μB": 0.63, "lowest_empty_level": {"over_the_film's_valence_edge_eV": -0.84, "share_on_the_guest": 0.56}, "atoms_within_3.6_Å_of_the_guest_xyz": "C 0.15 1.72 -1.07; C 1.53 -0.44 1.27; Si 1.45 -0.86 -1.43; N -2.24 0.21 -0.71; O -0.79 1.79 1.37; H 0.95 -1.07 1.98; H 2.40 -1.01 0.95; Si 0.29 2.72 0.52; H -2.43 -0.51 -1.41; Si -1.72 1.72 -1.59; O 2.57 0.30 -1.73; O 0.82 -1.37 -2.81; Si 2.02 1.07 2.29; C 1.89 2.65 1.35; Si -3.49 -0.04 0.61"}, "cell 2": {"from_its_crystal_eV": 5.69, "charge_correction_in_that_eV": 1.17, "film's_bonds_changed": {"broken": {"Si–C": 1}, "made": {"C–N": 1}}, "neighbours_Å": "C 2.10, Si 2.23, N 2.27, Si 2.34, O 2.40, N 2.61", "guest's_Bader_charge_e": -0.53, "cell's_moment_μB": 1.0, "guest's_Hirshfeld_moment_μB": 0.76, "lowest_empty_level": {"over_the_film's_valence_edge_eV": 0.13, "share_on_the_guest": 0.69}, "atoms_within_3.6_Å_of_the_guest_xyz": "C 1.90 0.60 -0.66; Si 1.17 -1.55 -1.10; N -2.07 -0.77 0.56; Si -0.78 -1.96 1.00; O 0.05 2.30 0.68; N -1.67 -0.06 -2.00; H 1.82 1.61 -1.06; H 2.63 0.58 0.14; N 2.37 -0.35 -1.79; O -0.56 2.42 -1.68; Si -2.78 -1.03 -1.04; Si -2.01 1.68 -1.85; O 2.03 -2.53 -0.11; C 0.10 -2.41 -2.35; Si -3.09 0.47 1.31; Si -0.70 -0.98 -3.17; Si -0.20 3.47 -0.51; O -0.98 -2.21 2.58; Si 0.02 2.79 2.26"}, "cell 3": {"from_its_crystal_eV": 5.98, "charge_correction_in_that_eV": 1.0, "film's_bonds_changed": {"broken": {"Si–C": 2}, "made": {"Si–N": 2}}, "neighbours_Å": "C 1.94, C 2.01, Si 2.21, O 2.43", "guest's_Bader_charge_e": -0.16, "cell's_moment_μB": 1.0, "guest's_Hirshfeld_moment_μB": 0.35, "highest_filled_level": {"over_the_film's_valence_edge_eV": -0.14, "share_on_the_guest": 0.36}, "lowest_empty_level": {"over_the_film's_valence_edge_eV": 1.16, "share_on_the_guest": 0.34}, "atoms_within_3.6_Å_of_the_guest_xyz": "C -1.42 1.22 0.51; C 1.79 -0.37 0.85; Si 0.58 2.13 0.09; H 1.94 -1.23 0.15; O -0.81 -2.27 0.27; H 1.75 -0.75 1.87; O -2.00 0.89 -2.19; H 0.66 0.49 -3.03; Si -2.63 1.52 -0.86; O -0.08 2.95 -1.16; Si 3.12 0.92 0.53; Si -1.96 -2.30 1.40; Si -1.94 1.61 2.23; N 2.43 2.52 0.02; C 0.66 2.92 1.83; O -0.80 1.05 3.26"}}}, "+3": {"mean_from_its_crystal_eV": {"r²SCAN": 9.41, "r²SCAN+rVV10": 9.31, "PBEsol": 9.09}, "mean_from_the_free_atom_eV": {"r²SCAN": 2.3, "r²SCAN+rVV10": 1.74, "PBEsol": 0.72, "HSE06": 2.34, "DD-PBE0": 2.44}, "r²SCAN_lowest_sites": {"cell 1": {"from_its_crystal_eV": 10.52, "charge_correction_in_that_eV": 2.13, "film's_bonds_changed": {"broken": {"Si–C": 2}, "made": {"Si–O": 1}}, "neighbours_Å": "C 2.03, C 2.04, Si 2.21, N 2.36, O 2.38", "guest's_Bader_charge_e": 0.0, "cell's_moment_μB": 2.0, "guest's_Hirshfeld_moment_μB": 0.63, "lowest_empty_level": {"over_the_film's_valence_edge_eV": -1.18, "share_on_the_guest": 0.56}, "atoms_within_3.6_Å_of_the_guest_xyz": "C 0.14 1.72 -1.08; C 1.53 -0.44 1.27; Si 1.44 -0.85 -1.44; N -2.24 0.20 -0.72; O -0.79 1.78 1.37; H 0.95 -1.07 1.98; H 2.40 -1.02 0.95; Si 0.29 2.71 0.51; H -2.43 -0.52 -1.41; Si -1.73 1.71 -1.59; O 2.56 0.29 -1.74; Si 2.02 1.07 2.28; O 0.81 -1.36 -2.83; C 1.89 2.65 1.35; Si -3.49 -0.04 0.60"}, "cell 2": {"from_its_crystal_eV": 9.13, "charge_correction_in_that_eV": 2.65, "film's_bonds_changed": {"broken": {"Si–C": 1}, "made": {"C–N": 1}}, "neighbours_Å": "C 2.09, N 2.14, N 2.25, Si 2.27, Si 2.43, O 2.50", "guest's_Bader_charge_e": -0.18, "cell's_moment_μB": 0, "lowest_empty_level": {"over_the_film's_valence_edge_eV": -1.21, "share_on_the_guest": 0.53}, "atoms_within_3.6_Å_of_the_guest_xyz": "C 1.91 0.61 -0.59; N -1.39 -0.09 -1.62; N -1.97 -0.78 0.77; Si 1.31 -1.58 -0.97; Si -0.72 -1.99 1.19; O 0.22 2.30 0.95; H 2.52 0.58 0.32; H 1.90 1.62 -0.99; O -0.44 2.39 -1.38; N 2.49 -0.36 -1.62; Si -1.90 1.71 -1.56; Si -2.69 -1.08 -0.80; Si -0.55 -1.02 -2.98; O 2.10 -2.50 0.11; C 0.22 -2.46 -2.18; Si -2.98 0.48 1.55; Si -0.05 3.47 -0.23; C -2.95 1.97 0.22"}, "cell 3": {"from_its_crystal_eV": 8.57, "charge_correction_in_that_eV": 2.41, "film's_bonds_changed": {"broken": {"Si–C": 2}, "made": {"Si–N": 2}}, "neighbours_Å": "C 1.84, C 2.03, Si 2.27, O 2.38", "guest's_Bader_charge_e": 0.02, "cell's_moment_μB": 0, "highest_filled_level": {"over_the_film's_valence_edge_eV": -1.93, "share_on_the_guest": 0.57}, "lowest_empty_level": {"over_the_film's_valence_edge_eV": -0.53, "share_on_the_guest": 0.33}, "atoms_within_3.6_Å_of_the_guest_xyz": "C -1.35 1.12 0.54; C 1.80 -0.39 0.85; Si 0.77 2.13 0.09; H 1.95 -1.29 0.21; O -0.69 -2.26 0.26; H 1.76 -0.72 1.89; O -1.85 0.81 -2.17; Si -2.58 1.45 -0.90; O -0.02 2.90 -1.11; H 0.79 0.46 -3.06; Si -1.84 -2.35 1.40; Si -1.84 1.61 2.29; Si 3.21 0.85 0.55; C 0.77 2.87 1.83; O -0.69 1.02 3.28; N 2.56 2.48 0.01; O -1.54 -1.62 2.80"}}}}, "doubts": ["Some of these results are doubtful; see the notes after them."], "notes_on_the_results": {"doubts": ["At charge +3 in cell 1, in r²SCAN, r²SCAN+rVV10, PBEsol and HSE06, a hole lies in the film, or in a new bond between its anions.", "At charge +3 in cell 1, in DD-PBE0, much of the spin lies in the film, away from the guest."]}, "run_times": ["the guest's starting places, by geometry alone, 3 runs: 13 to 14 s each on 4 vCPUs (Intel Xeon).", "relaxations with a learned potential, and not DFT, 30 runs (123 atoms): 5 to 32 s each on one shared H100.", "relaxations at each charge, in r²SCAN at the searches' cutoff, in our DFT code, 3 runs (123 atoms): 225 to 262 s each on one H100.", "single points in r²SCAN, then r²SCAN+rVV10, then PBEsol, with the search for lower states, in our DFT code, 18 runs (122 to 123 atoms): 45 to 367 s each on 8 vCPUs (AMD EPYC, AMD EPYC 9755).", "single points in HSE06, then DD-PBE0, with the search for lower states, in our DFT code, 3 runs (122 atoms): 16 to 19 s each on one H200.", "single points in HSE06, then DD-PBE0, with the search for lower states, in our DFT code, 15 runs (123 atoms): 28 to 48 s each on one H100.", "relaxations of the film with the guest taken out, in r²SCAN at the searches' cutoff, in our DFT code, 3 runs (122 atoms): 330 to 402 s each on 4 vCPUs (AMD EPYC 9755).", "single points in r²SCAN, with the search for lower states, in our DFT code, 2 runs (122 atoms): 112 to 138 s each on 8 vCPUs (AMD EPYC 9755).", "the free atom in r²SCAN, in our DFT code (1 atoms): 272 s on 8 vCPUs (AMD EPYC).", "the free atom in r²SCAN+rVV10, in our DFT code (1 atoms): 353 s on 8 vCPUs (AMD EPYC).", "the free atom in PBEsol, in our DFT code (1 atoms): 389 s on 8 vCPUs (AMD EPYC).", "the free atom in HSE06, in our DFT code (1 atoms): 138 s on 8 vCPUs (AMD EPYC).", "the free atom in DD-PBE0, in our DFT code (1 atoms): 117 s on 8 vCPUs (Intel Xeon).", "the guest's own crystal, relaxed in r²SCAN, in our DFT code (1 atoms): 13 s on 8 vCPUs (AMD EPYC).", "the guest's own crystal, relaxed in r²SCAN+rVV10, in our DFT code (1 atoms): 15 s on 8 vCPUs (AMD EPYC).", "the guest's own crystal, relaxed in PBEsol, in our DFT code (1 atoms): 10 s on 8 vCPUs (AMD EPYC)."]}